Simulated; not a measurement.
{"formula": "C10H10CoI", "space_group": "Cmcm", "property": "electric field gradients and quadrupole couplings", "method": {"name": "r²SCAN+rVV10", "program": "dft", "known_error": "In our tests on 74 crystals, 83 quadrupole couplings of various elements lay typically 10% from the measured ones, and within 25% four times in five, though small ones can be far off."}, "notes": ["The gradients are for atoms at rest. Vzz is the tensor's principal value of largest size. A coupling is the size of eQVzz/h, for the isotope's tabulated quadrupole moment Q (Stone, IAEA, INDC(NDS)-0833, 2021). A site's number counts its element's sites in the structure's order.", "Spin–orbit coupling is left out, which can move the gradients at and beside I. In our tests it moved some heavy elements' by next to nothing, and Bi's in Bi₂Se₃ by over half.", "Our tests had no ²H. Where water or a CH₃, NH₃ or NH₄ group turns, a measured coupling is an average, and can be far smaller.", "The remaining notes are on the crystal's structure and ground state.", "With spin–orbit coupling a gap in r²SCAN+rVV10 is usually too narrow, so it needn't be nearer the real one than the gap without."], "caution": "The crystal's structure or ground state is in some doubt; see the notes after the results.", "values": {"sites": {"Co": {"Vzz_1e21_V_per_m2": 15.9, "asymmetry": 0.0, "isotope": "59Co", "quadrupole_coupling_size_MHz": 161, "highest_NQR_line_MHz": 34.5}, "C1": {"Vzz_1e21_V_per_m2": 3.03, "asymmetry": 0.36}, "C2": {"Vzz_1e21_V_per_m2": 3.05, "asymmetry": 0.31}, "C3": {"Vzz_1e21_V_per_m2": 2.97, "asymmetry": 0.29}, "H1": {"Vzz_1e21_V_per_m2": 2.74, "asymmetry": 0.07, "isotope": "2H", "quadrupole_coupling_size_MHz": 0.189, "highest_NQR_line_MHz": 0.145}, "H2": {"Vzz_1e21_V_per_m2": 2.92, "asymmetry": 0.02, "isotope": "2H", "quadrupole_coupling_size_MHz": 0.201, "highest_NQR_line_MHz": 0.152}, "H3": {"Vzz_1e21_V_per_m2": 2.91, "asymmetry": 0.04, "isotope": "2H", "quadrupole_coupling_size_MHz": 0.201, "highest_NQR_line_MHz": 0.153}, "I": {"Vzz_1e21_V_per_m2": 1.12, "asymmetry": 0.25, "Vzz_axis": "along b", "isotope": "127I", "quadrupole_coupling_size_MHz": 18.6, "highest_NQR_line_MHz": 5.5}}}, "structure": {"cell": {"a": 11.274, "b": 9.382, "c": 8.923}, "sites": [["Co", "4c", 0, 0.2074, 0.25], ["C", "8g", 0.144, 0.0791, 0.25], ["C", "16h", 0.1418, 0.3133, 0.1701], ["C", "16h", 0.1433, 0.1688, 0.1208], ["H", "8g", 0.1365, 0.9639, 0.25], ["H", "16h", 0.1327, 0.4063, 0.0997], ["H", "16h", 0.136, 0.1363, 0.005], ["I", "4c", 0, 0.6889, 0.25]], "relaxed_in": "r²SCAN+rVV10", "starting_structure": "a measured one from the Crystallography Open Database"}, "ground_state": {"method": "r²SCAN+rVV10", "program": "dft", "energy_above_hull_meV_per_atom": 163, "magnetic_order": "none"}, "notes_on_the_results": {"notes": ["By Löwdin's projections, I's p orbital along the axis of Vzz holds 1.91 electrons, and the two across it 1.93 each on average. These counts move charge from anions to cations, so they compare only between sites with like neighbours, and to about 0.03 electron. In our tests an imbalance of under 0.2 electron followed the gradient poorly.", "The remaining notes are on the crystal's structure and ground state.", "In our tests on crystals of molecules, so narrow a gap in r²SCAN+rVV10 was typically 40 to 50% narrower than HSE06's."]}, "run_times": {"this_property": ["r²SCAN+rVV10 single point with electric field gradients (44 atoms, 96 k-points): 16 s on 16 vCPUs (AMD EPYC).", "r²SCAN+rVV10 single point (44 atoms, 96 k-points): 19 s on 16 vCPUs (AMD EPYC).", "Together these used 9.3 vCPU-minutes."]}}